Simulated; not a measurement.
{"formula": "Ba4PI2Br", "space_group": "P2/m", "property": "optical response and colour of a metal", "method": {"name": "r²SCAN+rVV10", "program": "dft", "known_error": "In our tests on 21 metals, its reflectance near 633 nm missed the measured one by 4 percentage points in the median, but by 19 to 28 in copper, TiN and AuAl₂, and in an earlier test by 38 in VN."}, "notes": ["The spectrum is that of independent particles, without local fields or spin–orbit coupling. The free electrons' damping isn't calculated, but taken as 0.1 eV. The transitions between bands are smeared by 0.1 eV, and their lifetimes, which would smooth peaks and dips, are left out.", "A reflectance is a flat surface's at normal incidence, and the colour is that of its mirror reflection in daylight. They and ε are means over polarisations. The film is free-standing and has that mean ε, and the sunlight is AM1.5G. The sphere is far smaller than the wavelength, and a value for a range is a mean over photon energy. The dip is the lowest clear local minimum from 390 to 750 nm, and its place is only rough.", "The lowest plasmon is taken as the first energy at which ε₁ rises through zero with an ε₂ under 2, or under 5 if that zero is sharp. The strongest peak of energy loss can lie far higher."], "structure": {"cell": {"a": 8.159, "b": 4.702, "c": 8.496, "beta": 108.47}, "sites": [["Ba", "2m", 0.242, 0, 0.7787], ["Ba", "2n", 0.222, 0.5, 0.2115], ["P", "1a", 0, 0, 0], ["I", "1f", 0, 0.5, 0.5], ["I", "1g", 0.5, 0, 0.5], ["Br", "1e", 0.5, 0.5, 0]], "relaxed_in": "r²SCAN+rVV10", "starting_structure": "a calculated one from the Alexandria database"}, "values": {"unscreened_plasma_energy_of_free_electrons_eV": 2.79, "least_unscreened_plasma_energy_over_polarisations_eV": 2.59, "polarisation_of_plasmon_and_onset": "in the direction in which the crystal conducts best", "lowest_plasmon_eV": 1.69, "interband_onset_eV": null, "width_of_clear_window_above_plasmon_eV": 0.62, "reflectance_percent": {"450 nm": 13, "550 nm": 10, "633 nm": 3, "650 nm": 3}, "permittivity_at_633_nm": {"ε1": 1.6, "ε2": 0.7}, "dip_in_reflectance": {"wavelength_nm": 650, "reflectance_percent": 3}, "interband_ε2": {"0.5 eV": 18, "0.75 eV": 8.8, "1 eV": 3.1, "1.25 eV": 1.7, "1.5 eV": 1.1, "2 eV": 0.6, "3 eV": 2.1, "5 eV": 2.8}, "colour_CIELAB": {"L*": 37, "a*": -16, "b*": -11, "C*": 19}, "sunlight_absorbed_by_an_opaque_piece_percent": 62, "daylight_through_a_10_nm_film_percent": 86, "width_of_hyperbolic_range_eV": 0.0, "absorption_of_a_small_sphere_in_water_um2_per_um3": {"400 to 700 nm": 10, "700 to 1350 nm": 33}, "mean_interband_ε2_from_800_to_2500_nm": 5.4}, "ground_state": {"method": "r²SCAN+rVV10", "program": "dft", "energy_above_hull_meV_per_atom": 16, "magnetic_order": "none"}, "notes_on_the_results": {"notes": ["The free electrons' plasma energy is 2.79 eV (3.0 nearly perpendicular to the bc plane, 2.7 along b and 2.6 at 3° from c). The plasmon is given for light polarised in the direction in which the crystal conducts best. With the transitions between bands, the lowest plasmon lies at 1.69 eV, where that polarisation's ε₁ rises through zero and ε₂, with the free electrons' part, is 0.87.", "For light polarised in the direction in which the crystal conducts best, the ε₂ of the transitions between bands is already over 1 at 0.3 eV, the lowest energy that is looked at, so no onset is given. But it falls under 1 higher up. Counting only energies below 5 eV, it stays there longest from 1.37 eV, and that stretch ends at 2.31 eV. It stays under 1 from the plasmon up to 2.31 eV, which is a clear window of 0.62 eV.", "At 633 nm, depending on the polarisation, the reflectance runs from 2 to 4%, a contrast of 2 points.", "Between 0.5 and 5 eV, a small sphere of it in water absorbs with its most prominent peak at 1.34 eV, where its cross-section for each volume is 80 μm² per μm³ and ε is −3.1 + 1.4i for the polarisation that absorbs most. The sphere's plasmon needs ε₁ near −3.5 and a small ε₂.", "From 7.71 eV to 8 eV, the highest that is looked at, ε₁ is negative for one polarisation and positive for another, and that is the widest of several such stretches. But to count as hyperbolic it has to be larger in size than ε₂ in both, and no such range is 0.05 eV wide. Within that stretch it comes nearest at 7.88 eV, where ε is −0.59 + 4.9i nearly perpendicular to the ab plane and 0.97 + 4.6i at 6° from a."]}, "run_times": {"this_property": ["r²SCAN+rVV10 single point with independent-particle optics (8 atoms, 200 k-points, 100-point k-mesh for the optics, 146 bands, k·p interpolation between the k-points): 54 s on 16 vCPUs (Intel Xeon)."]}}